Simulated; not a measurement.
{"formula": "NaSi3BO8", "space_group": "P-1", "property": "the elastic constants, and the bulk, shear and Young's moduli", "method": {"name": "small strains, starting from the crystal as relaxed in vdW-DF2", "program": "VASP 6.6.1", "run_in": "vdW-DF2", "as_run": ["VASP strained the relaxed crystal, in vdW-DF2."], "by_quantity": ["bulk modulus: vdW-DF2, Hill's mean"], "in_general": "The cell is strained slightly along each independent direction, its atoms are relaxed, and the elastic constants are read from the stresses, in the ground state's own method and magnetic order. The moduli are Hill's means for a dense polycrystal at 0 K. They say how a perfect crystal gives at first, and nothing of when it yields or breaks. Our DFT code, VASP or ABINIT gives the forces and stresses, and our own scripts fit the constants to them. Outside our DFT code they also relax the atoms, and they correct VASP's stress for its cutoff."}, "notes": ["VASP strained the relaxed crystal, in vdW-DF2."], "structure": {"cell": {"a": 6.914, "b": 7.298, "c": 7.544, "alpha": 115.65, "beta": 100.67, "gamma": 106.83}, "sites": [["Na", "2i", 0.1311, 0.2631, 0.2484], ["Si", "2i", 0.2098, 0.8174, 0.1959], ["Si", "2i", 0.3204, 0.8024, 0.599], ["Si", "2i", 0.3547, 0.5481, 0.818], ["B", "2i", 0.2221, 0.1735, 0.8513], ["O", "2i", 0.0037, 0.1422, 0.8719], ["O", "2i", 0.2054, 0.7078, 0.3468], ["O", "2i", 0.2122, 0.9424, 0.7468], ["O", "2i", 0.2343, 0.6533, 0.9796], ["O", "2i", 0.2728, 0.2814, 0.7309], ["O", "2i", 0.2755, 0.57, 0.6073], ["O", "2i", 0.3823, 0.3099, 0.0741], ["O", "2i", 0.4168, 0.0641, 0.3268]], "relaxed_in": "vdW-DF2", "starting_structure": "a measured one from the Crystallography Open Database"}, "values": {"bulk_modulus_in_GPa": 77, "shear_modulus_in_GPa": 49, "Young's_modulus_in_GPa": 120}, "notes_on_the_results": {"notes": ["Elastic constants in GPa (atoms relaxed under strains of about 1%, x along a and y in the plane of a and b): C₁₁ = 213, C₁₂ = 18.2, C₁₃ = 49.1, C₂₂ = 168, C₂₃ = 50.5, C₃₃ = 120, C₄₄ = 58.3, C₅₅ = 39.8, C₆₆ = 38.1, C₁₄ = 1.5, C₁₅ = 13.4, C₁₆ = 7.3, C₂₄ = −32.7, C₂₅ = 6.1, C₂₆ = −12.2, C₃₄ = −22.1, C₃₅ = 4.8, C₃₆ = 4.9, C₄₅ = 0.3, C₄₆ = 7.1, C₅₆ = −0.9.", "A polycrystal, by Hill's mean: bulk modulus 76.7 GPa, shear modulus 48.5 GPa, Young's modulus 120 GPa, Poisson's ratio 0.24."]}, "run_times": {"this_calculation": ["The learned potential PET-OMat, finite-difference Hessian to precondition DFT's relaxation, 13 runs (26 atoms): 12 to 18 s each on 4 vCPUs (AMD EPYC), summing to 3.5 min.", "VASP, vdW-DF2 relaxation in a fixed cell for the elastic constants, 13 runs (26 atoms, 64 k-points): from 4.7 min (3 steps) to 9.6 min (4 steps) on 32 vCPUs, summing to 88 min.", "Together these used 47 vCPU-hours."]}}